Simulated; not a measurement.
{"formula": "MgSiO3", "space_group": "C2/c", "property": "band gap's change with temperature", "method": {"name": "the non-adiabatic theory of Allen, Heine and Cardona, with r²SCAN's electrons and harmonic phonons from displaced atoms in a supercell, and a learned potential's thermal expansion", "program": "VASP 6.6.1, with our DFT code for the Born charges, the electronic permittivity and the expansion's effect on the gap; UPET 0.3.1 for the learned potentials; phonopy 4.13.0 to test the phonons; and our own scripts for the force constants, the longest polar waves, Fröhlich's estimate and the expansion", "known_error": "In our tests on tetrahedral group IV, III–V and II–VI semiconductors, 12 slopes near 300 K were typically 12% off measurement, mostly too gentle, and 15 zero-point shifts 40% off (most against the values in Miglio et al., arXiv:2011.12765), mostly too large in size, but other crystals may err far more: in LiH the method missed nearly all of the gap's measured fall from 0 to 300 K."}, "notes": ["Each shift, and each change of the cell, is from the static crystal, whose atoms are at rest. A band edge's shift is positive upward in energy. The edges' wave vectors are the ground state's, and a real or warm crystal may order its valleys otherwise. Excitons, spin–orbit coupling and the phonons' anharmonicity are left out.", "The thermal expansion is by the quasi-harmonic approximation to first order, in the learned potential PET-OMAD, on a structure that the potential relaxed and DFT didn't. Its strains are put on the cell that is given, and DFT gives their effect on the gap.", "Such potentials' expansions are typically 10 to 20% off measurement, and sometimes far more, and they often err on which axis expands more.", "The phonons were calculated in one supercell, of 80 atoms and with one wave vector for its electrons, and interpolated to a mesh of 12×12×14, with a correction for longer polar waves.", "A broadening of the levels by 20 meV leaves the polar phonons' part of the slope unsure by about 20%, and usually too steep.", "Fröhlich's binding, αħω, is what the field of the polar phonons alone would give a carrier at its band edge, and is only for comparison. Its mass is the square of the mean of √m over directions and over the edge's bands, a polar phonon's energy from the edge.", "A band edge's k is in the reciprocal vectors of the cell that is given.", "The gap at 300 K is the ground state's gap plus the shift, so it has that gap's error.", "The remaining notes are on the crystal's structure and ground state.", "The gap in r²SCAN is typically 20 to 30% too narrow, by our tests."], "caution": "Some of these results are doubtful; see the notes after them.", "structure": {"cell": {"a": 10.064, "b": 8.719, "c": 5.309, "beta": 112.5}, "sites": [["Mg", "4e", 0, 0.0976, 0.25], ["Mg", "4e", 0, 0.7378, 0.25], ["Si", "8f", 0.2081, 0.4097, 0.2039], ["O", "8f", 0.1183, 0.0931, 0.6647], ["O", "8f", 0.1222, 0.2521, 0.1579], ["O", "8f", 0.1513, 0.4709, 0.8827]], "relaxed_in": "r²SCAN", "starting_structure": "a calculated one from the Materials Project"}, "values": {"slope_at_300_K_meV_per_K": -0.8, "zero_point_shift_meV": -738, "shift_at_300_K_meV": -853, "change_from_0_to_300_K_meV": -115, "band_gap_at_300_K_in_r²SCAN_eV": 4.63, "by_vibrations_at_a_fixed_lattice": {"slope_at_300_K_meV_per_K": -0.72, "zero_point_shift_meV": -694, "shift_at_300_K_meV": -799}, "by_thermal_expansion": {"slope_at_300_K_meV_per_K": -0.08, "zero_point_shift_meV": -44, "shift_at_300_K_meV": -54}, "valence_edge_at_a_fixed_lattice": {"at": "the zone-boundary point k = (1, 0, 0)", "slope_at_300_K_meV_per_K": 0.41, "zero_point_shift_meV": 449, "shift_at_300_K_meV": 507}, "conduction_edge_at_a_fixed_lattice": {"at": "Γ", "slope_at_300_K_meV_per_K": -0.32, "zero_point_shift_meV": -245, "shift_at_300_K_meV": -291}, "frohlich_coupling": {"hole": 5.9, "electron": 1.9}, "frohlich_binding_meV": {"hole": 506, "electron": 162}, "frohlich_mass_m_e": {"hole": 4.3, "electron": 0.45}, "mean_electronic_permittivity": 2.7, "mean_static_permittivity": 6.5, "mean_polar_phonon_meV": 86, "mean_phonon_meV": 62, "rms_displacement_along_one_axis_pm": {"O": {"0 K": 5.4, "300 K": 7.9}, "Mg": {"0 K": 5.0, "300 K": 7.4}, "Si": {"0 K": 4.0, "300 K": 6.2}}, "volume_change_in_a_learned_potential_percent": {"0 K": 0.8, "300 K": 0.98}, "axes_change_at_300_K_in_a_learned_potential_percent": {"a": 0.08, "b": 0.43, "c": 0.36}}, "measured": ["Measured on MgSiO3 (enstatite, Pbca): band gap 8.8 eV (300 K, normal-incidence specular reflectance).", "Measured on MgSiO3 (Pbca): electronic permittivity 2.69 (along b, 60 K, polarised infrared reflectance).", "Measured on MgSiO3 (Pbca): electronic permittivity 2.76 (along a, 60 K, polarised infrared reflectance).", "Measured on MgSiO3 (phase not stated): static permittivity 6 (ceramic, at 1 MHz).", "Measured on MgSiO3 (enstatite, Pbca): static permittivity 8.23 (natural mineral)."], "ground_state": {"method": "r²SCAN", "program": "our DFT code", "energy_above_hull_meV_per_atom": 7, "band_gap_eV": 5.49, "magnetic_order": "none"}, "notes_on_the_results": {"notes": ["A second learned potential, PET-MAD, gives its own expansion, likewise of a structure that it relaxed, which moves the gap by −52 meV at 0 K and −72 meV at 300 K, with a slope of −0.123 meV/K.", "Halving that mesh moves the shifts at 0 and 300 K by 16 and 11 meV, and the slope by 0.03 meV/K.", "A hole couples so strongly that it may well trap itself, which this theory leaves out.", "In VASP's runs for the vibrations, the gap between the wave vectors of the ground state's edges is 5.47 eV before any shift.", "The remaining notes are on the crystal's structure and ground state.", "The crystal lies 7 meV per atom above another structure of this formula, a measured one (COD 1548551) in space group P2_1/c."]}, "run_times": {"this_property": ["Our DFT code, r²SCAN single point (20 atoms, 45 k-points): 10 s on 4 vCPUs (AMD EPYC 7R43).", "Our DFT code, r²SCAN single point, 7 runs (20 atoms, 175 k-points): 7 to 10 s each on 16 vCPUs (AMD EPYC), summing to 60 s.", "Our DFT code, r²SCAN DFPT permittivity and Born charges with their ground state (20 atoms, 45 k-points, further k-points of its own for the field's response): 19 s on 4 vCPUs (AMD EPYC 9R45).", "The learned potential PET-OMAD, relaxation, and quasi-harmonic phonons in supercells (20-atom unit cell): 1.7 min on 16 vCPUs (Intel Xeon).", "Our DFT code, r²SCAN single point with band energies, 7 runs (20 atoms, 45 k-points): from 7 s (bands at 51 k-points) to 8 s (bands at 58 k-points) on 16 vCPUs (AMD EPYC), summing to 50 s.", "The learned potential PET-MAD, relaxation, and quasi-harmonic phonons in supercells (20-atom unit cell): 2.4 min on 16 vCPUs (Intel Xeon)."]}}